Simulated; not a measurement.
{"formula": "CuCoF4", "space_group": "I4/mcm", "property": "refractive index and optical absorption", "method": {"name": "r²SCAN+U by independent particles, moved to HSE06's gap, without excitons, local fields, phonons or spin–orbit coupling", "program": "dft", "known_error": "We have no test on magnets, and in our tests on 54 other crystals with direct gaps over 1.2 eV, it missed the refractive index measured below the gap by 3% on average."}, "notes": ["The onsets share the error of HSE06's gap. In our tests on 44 magnetic insulators of 3d metals, HSE06 missed the measured gap, mostly an edge of absorption, by 0.7 eV on average, and was usually too wide.", "The remaining notes are on the crystal's structure and ground state.", "r²SCAN+U can choose the wrong magnetic order, or give one to a crystal that really has none."], "caution": "Some of these results are doubtful; see the notes after them.", "structure": {"cell": {"a": 5.041, "c": 9.966}, "sites": [["Cu", "4d", 0, 0.5, 0], ["Co", "4a", 0, 0, 0.25], ["F", "16l", 0.1948, 0.6948, 0.1316]], "relaxed_in": "r²SCAN+U (U = 2.3 eV on Co)", "starting_structure": "a calculated one from the Alexandria database"}, "values": {"refractive_index_at_long_wavelengths": 1.57, "electronic_permittivity": 2.47, "refractive_index_at_589_nm": 1.58, "refractive_index_at_589_nm_by_polarisation": {"across c": 1.57, "along c": 1.6}, "birefringence_at_long_wavelengths": 0.029, "birefringence_at_589_nm": 0.032, "abbe_number": 71, "onset_of_direct_absorption_at_1_per_μm_eV": 5.34, "onset_above_band_gap_eV": 1.46, "onset_of_direct_absorption_at_10_per_μm_eV": 6.97, "direct_absorption_at_589_nm_per_μm": 0, "efficiency_of_an_ideal_solar_cell_0.5_μm_thick_by_direct_absorption_percent": 0.0}, "ground_state": {"method": "r²SCAN+U", "program": "dft", "energy_above_hull_meV_per_atom": 45, "magnetic_order": "ferrimagnetic"}, "notes_on_the_results": {"notes": ["Every transition is moved up by 3.31 eV, which makes the least direct gap 5.16 eV, as in HSE06. The band gap in HSE06 is 3.88 eV, and without a phonon or the flip of a spin nothing is absorbed between the two.", "The transition across r²SCAN+U's least direct gap, at Γ, is forbidden or nearly so: its Kane energy 2|p|²/m is under 0.01 eV. The first transition at that point whose mean Kane energy is 1 eV or more lies 2.47 eV higher.", "The polarisations' onsets lie close together: their spread, from where one reaches 1 per μm to where all do, is 0.06 eV.", "Up to 12 eV, the mean ε₂, smoothed by 0.1 eV, has 5 peaks, of which the lowest in energy and the most prominent are 1.3 at 7.3 eV, 1.1 at 7.7 eV, 1.5 at 8.6 eV and 1.3 at 9.2 eV.", "The shift exceeds the gap that it corrects, so the strength of the absorption near the edge is uncertain. Where that absorption is strong, the index is uncertain too, even at long wavelengths. In a magnet one shift for all transitions is crude, and those within an ion's own shell, which colour many such crystals, are missing.", "The remaining notes are on the crystal's structure and ground state.", "Another structure of this formula, one from OQMD in space group Cmmm, lies 26 meV per atom below the crystal.", "The crystal has moments on Cu, which has no U, and in our tests on such compounds the gap in r²SCAN+U was typically a third of HSE06's."]}, "run_times": {"this_property": ["HSE06 single point with band energies (12 atoms, 75 k-points, bands at 5 k-points, spin-polarised): 23 s on 16 vCPUs (AMD EPYC).", "r²SCAN+U single point with independent-particle optics (12 atoms, 288 k-points, 144-point k-mesh for the optics, 107 bands, k·p interpolation between the k-points, spin-polarised): 72 s on 4 vCPUs (AMD EPYC).", "r²SCAN+U single point with independent-particle optics (12 atoms, 288 k-points, 1 k-point for the optics, 27 empty bands, spin-polarised): 44 s on 4 vCPUs (AMD EPYC).", "Together these used 14 vCPU-minutes."]}}